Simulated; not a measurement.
{"step": "SiI2CH3* → SiICH3* + I*", "face": "PtSi(011)", "about": "Part of a network of reactions for the thermal atomic layer deposition of PtSi on itself. The slab was cut from the crystal at rev-vdW-DF2's lattice (a = 5.657, b = 3.626, c = 5.967 Å), and is 8.2 Å thick, with its lowest 50% of atoms held and Si outermost. In rev-vdW-DF2 it had the lowest surface energy of 37 endings of 9 low-index faces that aren't polar, each in its smallest cell, at chemical potentials midway between those of the film's equilibria with its two neighbouring solids. In rev-vdW-DF2's tests of this slab with Cl, CO and an adatom, a finer k-mesh than the energies' moved an energy of adsorption by up to 0.02 eV (1.4%), and more held layers by 0.11 eV (9.7%), where the percentages are of those energies' mean size.", "method": "Plane-wave PAW DFT in our DFT code. rev-vdW-DF2 made the structures and vibrations, from starts that learned potentials proposed, and r²SCAN+rVV10, optB88-vdW and RPBE are single points on those structures. optB88-vdW is close kin to rev-vdW-DF2, so their agreement shows little, and RPBE has no dispersion, so it binds large fragments too weakly. A star marks what is adsorbed. Each fragment is alone in its cell on a clean face, where a film that grows is crowded and rough. Energies are electronic, with no zero-point energy unless they say so. The slab is Pt48Si48, with its lowest 48 atoms held, in a cell of 1.58 nm² by 25 Å, with a dipole correction. Its k-mesh is 2×2 shifted for structures and 2×2 shifted for energies, which are extrapolated from a Gaussian smearing of 0.2 eV. Each energy had a search for lower electronic states. rev-vdW-DF2's also tested for a magnet, and the other methods have spin only where it found one. Wavenumbers are with the slab held still, so by the reduced mass the stretch of a bond to one of its atoms is too low, by up to about half where that atom is much the lighter. Reactants and products are each at their lowest found, and apart, from runs that aren't among those timed here. Atoms count as bonded within 1.22 times the sum of their covalent radii plus 0.1 Å, and hollows of different stacking aren't told apart.", "search": "The learned potential PET-MAD began 18 scans and 40 guesses with the bonds half made, and refined the lowest, which it also tried at 24 other places. Another learned potential climbed from 32 copies of the lowest tops. DFT tried 3 of the lowest paths, and a lower one may exist. Moves between sites and conformers are taken to be faster than the step. One calculator jumped between all these structures, which is the likely cause of any warning on its trajectory's energy.", "known_errors": ["Against 15 barriers of small molecules on Ru, Rh, Ir and NiAl, derived from measurements (three are those of functionals that match molecular beams, one of them RPBE), the mean absolute error was 0.41 eV (46% of the mean size) in rev-vdW-DF2, 0.50 (55%) in r²SCAN+rVV10, 0.35 (39%) in optB88-vdW and 0.16 (18%) in RPBE. On average rev-vdW-DF2 put the 7 from the gas 0.56 eV (77%) too low, the 5 splittings on the surface 0.29 eV (31%) too low and the 3 recombinations 0.28 eV (22%) too high. In rev-vdW-DF2, 29 differences between them of over 0.2 eV (0.87 on average) were 58% off, and 86% had the right sign. So rev-vdW-DF2 missed our pass mark (0.2 eV and 25%, with differences under 50% off and 85% right in sign). RPBE met it. Trends between faces are barely tested. No measured case had a halogen, a precursor or a large ligand, or was on Mo or a silicide.", "A random 162 steps were searched again on PET-MAD alone, about three times as hard and from another seed. In rev-vdW-DF2 its top was over 0.1 eV lower (about 14% of a typical barrier) in 24, and that much higher in 11. Only 10 of the lower ones were converged saddles that lead to the products, and those were at most 0.5 eV lower.", "As a test of the program alone, VASP made r²SCAN+rVV10 single points on the same structures for 1099 steps of smaller fragments without spin. Its barriers differed from our DFT code's by a mean 0.004 eV (0.6% of their mean size), and by at most 0.03."], "outcome": "On the lowest proposed path DFT found no saddle, and its start relaxed straight to the products. The top is no stationary point: DFT relaxed it with its reacting coordinates held where PET-MAD's path was highest, and with springs on any other bond within the adsorbate that was about to part.", "top_above_the_reactants_eV": {"rev-vdW-DF2": 0.16, "r²SCAN+rVV10": 0.23, "optB88-vdW": 0.24, "RPBE": 0.49, "range": "0.33 eV, 118% of their mean size (0.08 eV without RPBE)"}, "reaction_energy_eV": {"rev-vdW-DF2": -0.36, "r²SCAN+rVV10": -0.5, "optB88-vdW": -0.26, "RPBE": -0.24, "range": "0.26 eV, 76% of their mean size (0.24 eV without RPBE)", "signs": "agree"}, "rates": {"about": "By transition-state theory, at kT/h over the highest in free energy of the top and the two sides, with no tunnelling, diffusion or count of equivalent paths. Where two fragments meet, a constant is per site, and is to be multiplied by both coverages. The adsorbate's atoms vibrate harmonically on a rigid slab, with imaginary modes and those under 50 cm⁻¹ raised to that, which understates the entropy of what is loosely bound.", "°C": [200, 300, 400], "forward": {"rev-vdW-DF2_zero_point_change_to_the_top_eV": -0.02, "rev-vdW-DF2_prefactor_over_the_top_at_300_°C_per_s": "1.6e+12", "log10_rate_constant_per_s": {"rev-vdW-DF2": [10.6, 10.9, 11.1], "r²SCAN+rVV10": [9.9, 10.3, 10.6], "optB88-vdW": [9.8, 10.3, 10.6], "RPBE": [7.1, 8.0, 8.7], "range": [3.5, 2.9, 2.4], "range_without_RPBE": [0.8, 0.6, 0.5]}}, "backward": {"rev-vdW-DF2_zero_point_change_to_the_top_eV": -0.01, "rev-vdW-DF2_prefactor_over_the_top_at_300_°C_per_s": "1.5e+12", "log10_rate_constant_per_s": {"rev-vdW-DF2": [6.6, 7.6, 8.3], "r²SCAN+rVV10": [4.5, 5.8, 6.8], "optB88-vdW": [6.9, 7.8, 8.5], "RPBE": [4.4, 5.8, 6.7], "range": [2.5, 2.0, 1.8], "range_without_RPBE": [2.4, 2.0, 1.7]}}}, "in_rev-vdW-DF2": {"apart": {"SiI2CH3*": "Si to 1 Si", "SiICH3*": "Si to 1 Pt and 1 Si; I to 1 Si", "I*": "I to 1 Si"}, "along_the_path": {"top": {"eV_against_the_top_on_the_structures_mesh": 0.0, "parting_Si5–I6_Å": 2.72, "bonded": "Si to 1 Pt; I to 1 Si"}, "after": {"eV_against_the_top_on_the_structures_mesh": -0.49, "parting_Si5–I6_Å": 4.18, "bonded": "Si to 1 Pt and 1 Si; I to 1 Si (×2)"}}, "at_the_top": {"bonds_to_the_slab_Å": {"Si5–Pt(s)": [2.38], "I6–Si(s)": [2.66]}, "own_bonds_Å": {"C1–H2": 1.1, "C1–H3": 1.1, "C1–H4": 1.1, "C1–Si5": 1.89, "Si5–I6": 2.72, "Si5–I7": 2.56}, "bader_charge_e": 0.18, "bader_charges_e": {"C1": -0.73, "H2": 0.04, "H3": 0.04, "H4": 0.03, "Si5": 1.54, "I6": -0.32, "I7": -0.41}, "work_function_eV": {"clean": 5.07, "with_it": 4.67}, "d_band_centre_of_the_bonded_atoms_when_clean_eV": -3.52, "largest_move_of_a_slab_atom_Å": 0.22, "wavenumbers_cm-1": "21 29 36 62 75 89 121 154 169 202 245 317 663 752 770 1217 1382 1386 2938 3018 3039", "structure_Å": "C1 0.00 0.00 2.55; H2 1.08 0.19 2.66; H3 -0.46 0.85 2.02; H4 -0.46 -0.09 3.55; Si5 -0.25 -1.57 1.54; I6 -2.87 -1.87 2.24; I7 0.74 -3.41 3.01; Pt(s) 0.24 -1.99 -0.75; Si(s) -3.73 -1.21 -0.19"}}, "notes": ["Another path has a saddle in rev-vdW-DF2, at +0.11 eV from this top."], "run_times": ["a search for a fragment's poses with the learned potential PET-MAD (103 atoms): 489 s on 16 vCPUs (Intel Xeon).", "a search for a step's saddles with the learned potential PET-MAD (103 atoms): 1,238 s on 16 vCPUs (Intel Xeon).", "rev-vdW-DF2 search for a saddle and its ends in our DFT code, with the learned potential PET-MAD choosing the steps, 2 runs (103 atoms): 1,529 to 2,248 s each on 16 vCPUs (AMD EPYC, Intel Xeon).", "rev-vdW-DF2 relaxation of a slab in our DFT code (96 atoms): 43 s on 16 vCPUs (AMD EPYC).", "rev-vdW-DF2 single point on a slab in our DFT code, with a search for lower electronic states, 3 runs (96 to 103 atoms): 25 to 311 s each on 16 vCPUs (AMD EPYC).", "r²SCAN+rVV10 single point on a slab in our DFT code, with a search for lower electronic states, 2 runs (96 to 103 atoms): 137 to 196 s each on 16 vCPUs (AMD EPYC).", "optB88-vdW single point on a slab in our DFT code, with a search for lower electronic states, 2 runs (96 to 103 atoms): 42 to 50 s each on 16 vCPUs (AMD EPYC).", "RPBE single point on a slab in our DFT code, with a search for lower electronic states, 2 runs (96 to 103 atoms): 25 to 66 s each on 16 vCPUs (AMD EPYC, Intel Xeon).", "searches for saddles and their ends with a learned potential, and not DFT (103 atoms): 19 s on one shared H100.", "rev-vdW-DF2 force constants of an adsorbate by finite differences in our DFT code, 2 runs (103 atoms): 528 to 750 s each on 16 vCPUs (Intel Xeon)."]}